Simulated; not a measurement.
{"formula": "Zr5Mo", "space_group": "P4/mmm", "property": "optical response and colour of a metal", "method": {"name": "r²SCAN", "program": "dft", "known_error": "In our tests on 21 metals, its reflectance near 633 nm missed the measured one by 4 percentage points in the median, but by 19 to 28 in copper, TiN and AuAl₂, and in an earlier test by 38 in VN."}, "notes": ["The spectrum is that of independent particles, without local fields or spin–orbit coupling. The free electrons' damping isn't calculated, but taken as 0.1 eV. The transitions between bands are smeared by 0.1 eV, and their lifetimes, which would smooth peaks and dips, are left out.", "A reflectance is a flat surface's at normal incidence, and the colour is that of its mirror reflection in daylight. They and ε are means over polarisations. The film is free-standing and has that mean ε, and the sunlight is AM1.5G. The sphere is far smaller than the wavelength, and a value for a range is a mean over photon energy. The dip is the lowest clear local minimum from 390 to 750 nm, and its place is only rough.", "The lowest plasmon is taken as the first energy at which ε₁ rises through zero with an ε₂ under 2, or under 5 if that zero is sharp. The strongest peak of energy loss can lie far higher. Over 8 eV ε₁ often grazes zero, so the plasmon can be many eV wide, and another zero could have counted. Its energy hasn't been tested against measurement."], "structure": {"cell": {"a": 3.35, "c": 11.647}, "sites": [["Zr", "1a", 0, 0, 0], ["Zr", "2g", 0, 0, 0.3637], ["Zr", "2h", 0.5, 0.5, 0.1811], ["Mo", "1d", 0.5, 0.5, 0.5]], "relaxed_in": "r²SCAN", "starting_structure": "a calculated one from the Alexandria database"}, "values": {"unscreened_plasma_energy_of_free_electrons_eV": 4.92, "least_unscreened_plasma_energy_over_polarisations_eV": 3.44, "polarisation_of_plasmon_and_onset": "across c", "lowest_plasmon_eV": 16.33, "interband_onset_eV": null, "reflectance_percent": {"450 nm": 51, "550 nm": 48, "633 nm": 56, "650 nm": 56}, "permittivity_at_633_nm": {"ε1": -3.9, "ε2": 16}, "dip_in_reflectance": {"wavelength_nm": 520, "reflectance_percent": 48}, "interband_ε2": {"0.5 eV": 128, "0.75 eV": 54, "1 eV": 35, "1.25 eV": 28, "1.5 eV": 21, "2 eV": 15, "3 eV": 18, "5 eV": 9.9}, "plasmonic_quality_−ε1/ε2_at_633_nm": 0.24, "colour_CIELAB": {"L*": 76, "a*": 5, "b*": 0, "C*": 5}, "sunlight_absorbed_by_an_opaque_piece_percent": 36, "daylight_through_a_10_nm_film_percent": 29, "width_of_hyperbolic_range_eV": 0.0, "absorption_of_a_small_sphere_in_water_um2_per_um3": {"400 to 700 nm": 15, "700 to 1350 nm": 4.7}, "mean_interband_ε2_from_800_to_2500_nm": 45}, "ground_state": {"method": "r²SCAN", "program": "dft", "energy_above_hull_meV_per_atom": 96, "magnetic_order": "none"}, "notes_on_the_results": {"notes": ["The free electrons' plasma energy is 4.92 eV (5.5 across c and 3.4 along c). The plasmon is given for light polarised across c, where the crystal conducts best. That polarisation's ε₁ first rises through zero at 2.33 eV, but with an ε₂ of 15 that is too damped to count as a plasmon. The lowest zero that is sharp, or has little loss, is the plasmon at 16.33 eV.", "Up to 8 eV, the mean ε₂ of the transitions between bands has a local peak of 18 at 3.0 eV. For light polarised across c, the ε₂ of the transitions between bands is already over 1 at 0.3 eV, the lowest energy that is looked at, so no onset is given. A clear window, in which it stays under 1 just above the plasmon, is looked for only where the plasmon lies under 5 eV.", "At 633 nm, depending on the polarisation, it reflects 57% across c and 52% along c, a contrast of 5 points.", "The absorption of a small sphere of it in water has no strong, clear peak between 0.5 and 5 eV, but rises to 49 μm² per μm³ by 5 eV. The sphere's plasmon needs ε₁ near −3.5 and a small ε₂.", "From 3.22 eV to 3.60 eV, ε₁ is negative for one polarisation and positive for another, and that is the widest of several such stretches. But to count as hyperbolic it has to be larger in size than ε₂ in both, and no such range is 0.05 eV wide. Within that stretch it comes nearest at 3.45 eV, where ε is −2.1 + 15i across c and 0.31 + 18i along c.", "The remaining notes are on the crystal's structure and ground state.", "Another structure of this formula, one from Alexandria in space group C2/m, lies 37 meV per atom below the crystal."]}, "run_times": {"this_property": ["r²SCAN single point with independent-particle optics (6 atoms, 486 k-points, 108 bands, k·p interpolation between the k-points): 96 s on 4 vCPUs (Intel Xeon)."]}}